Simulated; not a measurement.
{"material": "amorphous Hf₀.₇Ca₀.₃O₁.₇ on GaN", "family": "amorphous insulators on GaN and silicon carbide", "design": {"channel": "GaN", "host": "Hf", "guest": "Ca", "share": 0.3, "nitrogen": 0}, "what": "one periodic stack of amorphous Hf₀.₇Ca₀.₃O₁.₇ and GaN(0001), with two interfaces", "formula": "Ca12Ga120Hf28H18N120O77", "method": "Quenched from the melt with the learned potential PET-MAD, and partly relaxed in r²SCAN with the channel's inner planes held. The barriers use this stack's line-up, HSE06 edges for the channel, and dielectric-dependent PBE0 edges for the vibrating glass. The channel is two mirrored halves, whose backs are capped with hydrogen and face each other across a gap.", "check_against_measurements": {"summary": "Barriers for holes were compared with 18 photoemission values from three groups, mostly of simple oxides on GaN. A change of insulator within one group's values was 0.63 eV off, against 1.03 eV for predicting no change, but among the metal oxides alone it was hardly better than predicting no change. Barriers for electrons failed the same check (1.6 eV off, no better than no change), and oxynitrides, the interface's own dipole and the other properties are unchecked.", "properties": {"barrier for holes": {"bar": "missed, with an error in a change of 0.63 eV, where 0.5 was allowed and predicting no change gives 1.03", "least_change_taken_as_resolved": "0.65 eV"}}, "failed": {"barrier for electrons": "an error in a change of 1.63 eV, against a bar of 0.50 and 1.60 for predicting no change"}}, "known_limit": "Against 12 measured cases on GaN and SiC, ten of this method's conduction edges were within about 0.8 eV, as often high as low. MgO's was about 3 eV too low, and that of an oxide of Al and Ti 1.5 eV too high. So a change in the barrier for electrons between insulators was no better than predicting none.", "caveats": ["By our own rule, a cell is partly crystallised if its cations' strongest Bragg peak is over half a perfect crystal's. Glassy ones have 0.15 to 0.4 of it, and some lie between.", "The hybrid's gaps of these glasses can miss those of real films by about 2 eV either way. Silica's is 9.9 eV against a measured 8.9 (Afanas'ev and Stesmans, 2000), and MgO's barriers on GaN are 2.3 eV for holes and 0.1 for electrons, against a measured 1.2 and 2.8 (Supardan and colleagues, 2019)."], "against_photoemission": "This very pair wasn't compared. In the check's HfO₂ on GaN, the barrier for holes is 0.31 eV above the median of 2 series of measurements (whose values span 1.3 eV). This design may miss by another amount.", "quench_ps": 13.8, "partly_crystallised": false, "strongest_bragg_peak_of_the_cations": 0.266, "barriers_ev": {"electrons": 1.94, "holes": 1.22}, "r2scan_gap_at_one_k_point_ev": 2.37, "largest_force_left_ev_angstrom": 0.056, "structure_from_learned_potential": {"lattice_angstrom": [[9.567, 5.524, 0.0], [-9.567, 5.524, 0.0], [0.0, 0.0, 46.846]], "sites_fractional": [["Ga", 0.9954, 0.4998, 0.5979], ["Ga", 0.1641, 0.8344, 0.5917], ["Ga", 0.9988, 0.0038, 0.5992], ["Ga", 0.1674, 0.3336, 0.5998], ["Ga", 0.3319, 0.6676, 0.6004], ["Ga", 0.3311, 0.1706, 0.5985], ["Ga", 0.5003, 0.5066, 0.5991], ["Ga", 0.6659, 0.8411, 0.5996], ["Ga", 0.4998, 0.0044, 0.6027], ["Ga", 0.6659, 0.3365, 0.5984], ["Ga", 0.8306, 0.6714, 0.5988], ["Ga", 0.8353, 0.1695, 0.5964], ["N", 0.1649, 0.6673, 0.5852], ["N", 0.3339, 0.0025, 0.5866], ["N", 0.1661, 0.1682, 0.5844], ["N", 0.3319, 0.5025, 0.5857], ["N", 0.4959, 0.8373, 0.5865], ["N", 0.4986, 0.3368, 0.5851], ["N", 0.666, 0.6738, 0.5855], ["N", 0.8333, 0.0008, 0.5843], ["N", 0.6636, 0.168, 0.5856], ["N", 0.8308, 0.5045, 0.5845], ["N", 0.998, 0.8353, 0.5847], ["N", 0.0031, 0.3376, 0.5847], ["Ga", 0.1668, 0.6649, 0.5429], ["Ga", 0.3361, 0.0024, 0.5433], ["Ga", 0.1665, 0.1671, 0.5434], ["Ga", 0.333, 0.4999, 0.544], ["Ga", 0.4996, 0.8341, 0.5445], ["Ga", 0.5002, 0.3344, 0.5436], ["Ga", 0.6662, 0.6677, 0.5438], ["Ga", 0.8331, 0.9994, 0.5432], ["Ga", 0.6657, 0.1666, 0.5438], ["Ga", 0.8327, 0.5004, 0.5433], ["Ga", 0.9978, 0.8336, 0.5427], ["Ga", 0.0011, 0.3337, 0.5433], ["N", 0.0, 0.5, 0.5298], ["N", 0.1667, 0.8333, 0.5298], ["N", 0.0, 0.0, 0.5298], ["N", 0.1667, 0.3333, 0.5298], ["N", 0.3333, 0.6667, 0.5298], ["N", 0.3333, 0.1667, 0.5298], ["N", 0.5, 0.5, 0.5298], ["N", 0.6667, 0.8333, 0.5298], ["N", 0.5, 0.0, 0.5298], ["N", 0.6667, 0.3333, 0.5298], ["N", 0.8333, 0.6667, 0.5298], ["N", 0.8333, 0.1667, 0.5298], ["Ga", 0.0, 0.5, 0.4881], ["Ga", 0.1667, 0.8333, 0.4881], ["Ga", 0.0, 0.0, 0.4881], ["Ga", 0.1667, 0.3333, 0.4881], ["Ga", 0.3333, 0.6667, 0.4881], ["Ga", 0.3333, 0.1667, 0.4881], ["Ga", 0.5, 0.5, 0.4881], ["Ga", 0.6667, 0.8333, 0.4881], ["Ga", 0.5, 0.0, 0.4881], ["Ga", 0.6667, 0.3333, 0.4881], ["Ga", 0.8333, 0.6667, 0.4881], ["Ga", 0.8333, 0.1667, 0.4881], ["N", 0.1667, 0.6667, 0.4744], ["N", 0.3333, 1.0, 0.4744], ["N", 0.1667, 0.1667, 0.4744], ["N", 0.3333, 0.5, 0.4744], ["N", 0.5, 0.8333, 0.4744], ["N", 0.5, 0.3333, 0.4744], ["N", 0.6667, 0.6667, 0.4744], ["N", 0.8333, 1.0, 0.4744], ["N", 0.6667, 0.1667, 0.4744], ["N", 0.8333, 0.5, 0.4744], ["N", 0.0, 0.8333, 0.4744], ["N", 1.0, 0.3333, 0.4744], ["Ga", 0.1667, 0.6667, 0.4326], ["Ga", 0.3333, 1.0, 0.4326], ["Ga", 0.1667, 0.1667, 0.4326], ["Ga", 0.3333, 0.5, 0.4326], ["Ga", 0.5, 0.8333, 0.4326], ["Ga", 0.5, 0.3333, 0.4326], ["Ga", 0.6667, 0.6667, 0.4326], ["Ga", 0.8333, 1.0, 0.4326], ["Ga", 0.6667, 0.1667, 0.4326], ["Ga", 0.8333, 0.5, 0.4326], ["Ga", 0.0, 0.8333, 0.4326], ["Ga", 1.0, 0.3333, 0.4326], ["N", 0.0, 0.5, 0.419], ["N", 0.1667, 0.8333, 0.419], ["N", 0.0, 0.0, 0.419], ["N", 0.1667, 0.3333, 0.419], ["N", 0.3333, 0.6667, 0.419], ["N", 0.3333, 0.1667, 0.419], ["N", 0.5, 0.5, 0.419], ["N", 0.6667, 0.8333, 0.419], ["N", 0.5, 0.0, 0.419], ["N", 0.6667, 0.3333, 0.419], ["N", 0.8333, 0.6667, 0.419], ["N", 0.8333, 0.1667, 0.419], ["Ga", 0.0, 0.5, 0.3772], ["Ga", 0.1667, 0.8333, 0.3772], ["Ga", 0.0, 0.0, 0.3772], ["Ga", 0.1667, 0.3333, 0.3772], ["Ga", 0.3333, 0.6667, 0.3772], ["Ga", 0.3333, 0.1667, 0.3772], ["Ga", 0.5, 0.5, 0.3772], ["Ga", 0.6667, 0.8333, 0.3772], ["Ga", 0.5, 0.0, 0.3772], ["Ga", 0.6667, 0.3333, 0.3772], ["Ga", 0.8333, 0.6667, 0.3772], ["Ga", 0.8333, 0.1667, 0.3772], ["N", 0.1667, 0.6667, 0.3635], ["N", 0.3333, 1.0, 0.3635], ["N", 0.1667, 0.1667, 0.3635], ["N", 0.3333, 0.5, 0.3635], ["N", 0.5, 0.8333, 0.3635], ["N", 0.5, 0.3333, 0.3635], ["N", 0.6667, 0.6667, 0.3635], ["N", 0.8333, 1.0, 0.3635], ["N", 0.6667, 0.1667, 0.3635], ["N", 0.8333, 0.5, 0.3635], ["N", 0.0, 0.8333, 0.3635], ["N", 1.0, 0.3333, 0.3635], ["H", 0.3333, 1.0, 0.3417], ["H", 0.1667, 0.1667, 0.3417], ["H", 0.3333, 0.5, 0.3417], ["H", 0.5, 0.8333, 0.3417], ["H", 0.6667, 0.6667, 0.3417], ["H", 0.6667, 0.1667, 0.3417], ["H", 0.8333, 0.5, 0.3417], ["H", 0.0, 0.8333, 0.3417], ["H", 1.0, 0.3333, 0.3417], ["Ga", 0.0021, 0.4976, 0.0016], ["Ga", 0.1681, 0.8302, 0.9993], ["Ga", 0.0055, 0.9982, 0.9993], ["Ga", 0.1676, 0.3296, 0.0024], ["Ga", 0.3354, 0.664, 0.0005], ["Ga", 0.3352, 0.1682, 0.0011], ["Ga", 0.5072, 0.5011, 0.0003], ["Ga", 0.6695, 0.8301, 0.999], ["Ga", 0.5005, 0.9972, 0.9997], ["Ga", 0.6662, 0.3298, 0.0004], ["Ga", 0.837, 0.6675, 0.9984], ["Ga", 0.8297, 0.1623, 0.002], ["N", 0.1693, 0.6649, 0.0142], ["N", 0.3342, 0.9985, 0.0126], ["N", 0.1678, 0.1638, 0.0151], ["N", 0.3371, 0.4982, 0.0133], ["N", 0.5028, 0.8317, 0.0134], ["N", 0.5027, 0.3334, 0.0146], ["N", 0.6717, 0.6677, 0.014], ["N", 0.8359, 0.997, 0.0126], ["N", 0.664, 0.1632, 0.0145], ["N", 0.8338, 0.4985, 0.0126], ["N", 0.0031, 0.8311, 0.0135], ["N", 0.9987, 0.3294, 0.0148], ["Ga", 0.1673, 0.667, 0.0556], ["Ga", 0.3334, 0.9996, 0.055], ["Ga", 0.1665, 0.1657, 0.056], ["Ga", 0.3344, 0.5001, 0.0554], ["Ga", 0.5009, 0.8334, 0.0551], ["Ga", 0.5004, 0.3335, 0.0557], ["Ga", 0.6678, 0.6671, 0.0553], ["Ga", 0.8339, 0.999, 0.055], ["Ga", 0.6659, 0.1662, 0.0558], ["Ga", 0.8331, 0.5003, 0.055], ["Ga", 0.0004, 0.8329, 0.055], ["Ga", 0.9998, 0.3329, 0.0561], ["N", 0.0, 0.5, 0.0691], ["N", 0.1667, 0.8333, 0.0691], ["N", 0.0, 0.0, 0.0691], ["N", 0.1667, 0.3333, 0.0691], ["N", 0.3333, 0.6667, 0.0691], ["N", 0.3333, 0.1667, 0.0691], ["N", 0.5, 0.5, 0.0691], ["N", 0.6667, 0.8333, 0.0691], ["N", 0.5, 0.0, 0.0691], ["N", 0.6667, 0.3333, 0.0691], ["N", 0.8333, 0.6667, 0.0691], ["N", 0.8333, 0.1667, 0.0691], ["Ga", 0.0, 0.5, 0.1109], ["Ga", 0.1667, 0.8333, 0.1109], ["Ga", 0.0, 0.0, 0.1109], ["Ga", 0.1667, 0.3333, 0.1109], ["Ga", 0.3333, 0.6667, 0.1109], ["Ga", 0.3333, 0.1667, 0.1109], ["Ga", 0.5, 0.5, 0.1109], ["Ga", 0.6667, 0.8333, 0.1109], ["Ga", 0.5, 0.0, 0.1109], ["Ga", 0.6667, 0.3333, 0.1109], ["Ga", 0.8333, 0.6667, 0.1109], ["Ga", 0.8333, 0.1667, 0.1109], ["N", 0.1667, 0.6667, 0.1245], ["N", 0.3333, 1.0, 0.1245], ["N", 0.1667, 0.1667, 0.1245], ["N", 0.3333, 0.5, 0.1245], ["N", 0.5, 0.8333, 0.1245], ["N", 0.5, 0.3333, 0.1245], ["N", 0.6667, 0.6667, 0.1245], ["N", 0.8333, 1.0, 0.1245], ["N", 0.6667, 0.1667, 0.1245], ["N", 0.8333, 0.5, 0.1245], ["N", 0.0, 0.8333, 0.1245], ["N", 1.0, 0.3333, 0.1245], ["Ga", 0.1667, 0.6667, 0.1663], ["Ga", 0.3333, 1.0, 0.1663], ["Ga", 0.1667, 0.1667, 0.1663], ["Ga", 0.3333, 0.5, 0.1663], ["Ga", 0.5, 0.8333, 0.1663], ["Ga", 0.5, 0.3333, 0.1663], ["Ga", 0.6667, 0.6667, 0.1663], ["Ga", 0.8333, 1.0, 0.1663], ["Ga", 0.6667, 0.1667, 0.1663], ["Ga", 0.8333, 0.5, 0.1663], ["Ga", 0.0, 0.8333, 0.1663], ["Ga", 1.0, 0.3333, 0.1663], ["N", 0.0, 0.5, 0.18], ["N", 0.1667, 0.8333, 0.18], ["N", 0.0, 0.0, 0.18], ["N", 0.1667, 0.3333, 0.18], ["N", 0.3333, 0.6667, 0.18], ["N", 0.3333, 0.1667, 0.18], ["N", 0.5, 0.5, 0.18], ["N", 0.6667, 0.8333, 0.18], ["N", 0.5, 0.0, 0.18], ["N", 0.6667, 0.3333, 0.18], ["N", 0.8333, 0.6667, 0.18], ["N", 0.8333, 0.1667, 0.18], ["Ga", 0.0, 0.5, 0.2218], ["Ga", 0.1667, 0.8333, 0.2218], ["Ga", 0.0, 0.0, 0.2218], ["Ga", 0.1667, 0.3333, 0.2218], ["Ga", 0.3333, 0.6667, 0.2218], ["Ga", 0.3333, 0.1667, 0.2218], ["Ga", 0.5, 0.5, 0.2218], ["Ga", 0.6667, 0.8333, 0.2218], ["Ga", 0.5, 0.0, 0.2218], ["Ga", 0.6667, 0.3333, 0.2218], ["Ga", 0.8333, 0.6667, 0.2218], ["Ga", 0.8333, 0.1667, 0.2218], ["N", 0.1667, 0.6667, 0.2354], ["N", 0.3333, 1.0, 0.2354], ["N", 0.1667, 0.1667, 0.2354], ["N", 0.3333, 0.5, 0.2354], ["N", 0.5, 0.8333, 0.2354], ["N", 0.5, 0.3333, 0.2354], ["N", 0.6667, 0.6667, 0.2354], ["N", 0.8333, 1.0, 0.2354], ["N", 0.6667, 0.1667, 0.2354], ["N", 0.8333, 0.5, 0.2354], ["N", 0.0, 0.8333, 0.2354], ["N", 1.0, 0.3333, 0.2354], ["H", 0.3333, 1.0, 0.2572], ["H", 0.1667, 0.1667, 0.2572], ["H", 0.3333, 0.5, 0.2572], ["H", 0.5, 0.8333, 0.2572], ["H", 0.6667, 0.6667, 0.2572], ["H", 0.6667, 0.1667, 0.2572], ["H", 0.8333, 0.5, 0.2572], ["H", 0.0, 0.8333, 0.2572], ["H", 1.0, 0.3333, 0.2572], ["Hf", 0.5061, 0.3419, 0.937], ["Hf", 0.1142, 0.7868, 0.7841], ["O", 0.8119, 0.1718, 0.9625], ["Hf", 0.1512, 0.1484, 0.6626], ["O", 0.5019, 0.0291, 0.8587], ["O", 0.8376, 0.3075, 0.9137], ["O", 0.5273, 0.2216, 0.69], ["O", 0.1272, 0.4626, 0.9136], ["Hf", 0.8327, 0.5237, 0.6583], ["Hf", 0.2961, 0.4962, 0.8275], ["O", 0.1622, 0.5048, 0.7018], ["O", 0.0183, 0.0051, 0.6372], ["O", 0.3683, 0.4859, 0.8663], ["O", 0.5109, 0.5165, 0.6384], ["O", 0.2088, 0.2669, 0.7564], ["O", 0.664, 0.867, 0.6385], ["Ca", 0.8264, 0.9956, 0.8922], ["O", 0.8396, 0.1646, 0.635], ["O", 0.7184, 0.9431, 0.696], ["O", 0.6846, 0.6528, 0.8413], ["Ca", 0.2891, 0.176, 0.8082], ["O", 0.349, 0.0397, 0.7305], ["O", 0.5108, 0.1865, 0.911], ["Hf", 0.9864, 0.3032, 0.9411], ["Hf", 0.6534, 0.1586, 0.9334], ["O", 0.0247, 0.8735, 0.7563], ["O", 0.3923, 0.8556, 0.6942], ["O", 0.5295, 0.6752, 0.9129], ["O", 0.5973, 0.1132, 0.7993], ["O", 0.0099, 0.1693, 0.9153], ["Hf", 0.9176, 0.9152, 0.7834], ["O", 0.0289, 0.1588, 0.6952], ["Hf", 0.6018, 0.3676, 0.7229], ["O", 0.3378, 0.1822, 0.6381], ["Hf", 0.3713, 0.0244, 0.6894], ["Ca", 0.6638, 0.7072, 0.6677], ["O", 0.6416, 0.9924, 0.912], ["O", 0.1259, 0.4974, 0.8557], ["O", 0.917, 0.0537, 0.753], ["O", 0.9486, 0.3116, 0.7452], ["O", 0.1885, 0.0055, 0.6842], ["Ca", 0.0073, 0.3423, 0.6627], ["O", 0.1318, 0.4205, 0.801], ["O", 0.9699, 0.8038, 0.8093], ["O", 0.0239, 0.4885, 0.9624], ["O", 0.1125, 0.6571, 0.8138], ["Hf", 0.507, 0.8251, 0.9357], ["O", 0.6397, 0.301, 0.961], ["Ca", 0.6238, 0.4966, 0.7864], ["O", 0.6681, 0.0875, 0.7435], ["Hf", 0.9628, 0.4505, 0.8206], ["O", 0.1671, 0.8028, 0.9601], ["O", 0.1622, 0.3103, 0.6387], ["O", 0.8457, 0.6873, 0.9594], ["O", 0.3409, 0.2012, 0.9624], ["Hf", 0.4506, 0.0219, 0.7654], ["O", 0.8343, 0.6789, 0.6385], ["O", 0.6365, 0.4925, 0.9093], ["Hf", 0.3337, 0.5245, 0.9042], ["Hf", 0.352, 0.0683, 0.8778], ["Hf", 0.0432, 0.2421, 0.7769], ["O", 0.4146, 0.8364, 0.7626], ["O", 0.7042, 0.7882, 0.7863], ["Hf", 0.6793, 0.1138, 0.837], ["O", 0.3393, 0.6709, 0.9606], ["O", 0.792, 0.4192, 0.736], ["O", 0.3078, 0.6578, 0.6388], ["O", 0.5446, 0.4871, 0.7418], ["O", 0.8391, 0.2848, 0.8543], ["O", 0.5588, 0.2606, 0.762], ["O", 0.4667, 0.6473, 0.697], ["O", 0.3298, 0.7276, 0.9076], ["O", 0.2097, 0.0498, 0.9093], ["Hf", 0.4899, 0.3511, 0.6597], ["O", 0.8024, 0.2162, 0.6873], ["Ca", 0.1456, 0.0671, 0.7291], ["O", 0.1922, 0.897, 0.8621], ["O", 0.6648, 0.4965, 0.6854], ["Ca", 0.9432, 0.752, 0.8567], ["Ca", 0.5524, 0.8308, 0.7311], ["O", 0.8982, 0.5355, 0.854], ["Hf", 0.6267, 0.7731, 0.8248], ["O", 0.8078, 0.4412, 0.796], ["Ca", 0.551, 0.4428, 0.863], ["Hf", 0.687, 0.0387, 0.6596], ["Hf", 0.002, 0.5092, 0.7252], ["Ca", 0.2726, 0.76, 0.852], ["O", 0.9619, 0.5819, 0.691], ["O", 0.8403, 0.805, 0.9032], ["O", 0.3837, 0.2174, 0.8524], ["Hf", 0.6997, 0.671, 0.9321], ["O", 0.8684, 0.2384, 0.8004], ["O", 0.0484, 0.0978, 0.8033], ["O", 0.0296, 0.6403, 0.9064], ["O", 0.4202, 0.7, 0.8262], ["O", 0.7269, 0.9604, 0.8436], ["Hf", 0.1714, 0.1635, 0.9362], ["Ca", 0.3309, 0.4377, 0.7238], ["Hf", 0.3175, 0.6647, 0.6796], ["O", 0.0395, 0.0046, 0.9609], ["O", 0.2825, 0.9775, 0.7902], ["Hf", 0.9647, 0.4568, 0.8841], ["O", 0.3378, 0.3566, 0.9188], ["O", 0.9711, 0.4915, 0.6364], ["Hf", 0.8489, 0.1207, 0.7176], ["O", 0.1429, 0.305, 0.9635], ["O", 0.5107, 0.0221, 0.6429], ["O", 0.5479, 0.5096, 0.9617], ["O", 0.4129, 0.4269, 0.8108], ["O", 0.3371, 0.308, 0.6882], ["Ca", 0.0301, 0.84, 0.9294], ["O", 0.5149, 0.9892, 0.9598], ["Hf", 0.1632, 0.6509, 0.9374], ["O", 0.6559, 0.8096, 0.959], ["O", 0.6638, 0.3575, 0.6377], ["O", 0.0887, 0.6541, 0.7526], ["Hf", 0.7515, 0.2688, 0.7697]]}, "structure_after_r2scan": {"lattice_angstrom": [[9.567, 5.524, 0.0], [-9.567, 5.524, 0.0], [0.0, 0.0, 46.846]], "sites_fractional": [["Ga", 0.9949, 0.4988, 0.5981], ["Ga", 0.1643, 0.8339, 0.5922], ["Ga", 0.9987, 0.0029, 0.5992], ["Ga", 0.1669, 0.3327, 0.6001], ["Ga", 0.3318, 0.6669, 0.6006], ["Ga", 0.331, 0.1699, 0.5985], ["Ga", 0.4999, 0.5053, 0.5994], ["Ga", 0.6658, 0.8399, 0.5997], ["Ga", 0.5, 0.0032, 0.6024], ["Ga", 0.6654, 0.3353, 0.5986], ["Ga", 0.8306, 0.6703, 0.599], ["Ga", 0.8348, 0.1684, 0.5967], ["N", 0.1647, 0.6665, 0.5854], ["N", 0.334, 0.002, 0.5865], ["N", 0.166, 0.1676, 0.5845], ["N", 0.3318, 0.5016, 0.5859], ["N", 0.4959, 0.8362, 0.5864], ["N", 0.4986, 0.3362, 0.5852], ["N", 0.6659, 0.6727, 0.5856], ["N", 0.8331, 0.0002, 0.5843], ["N", 0.6638, 0.1675, 0.5856], ["N", 0.8305, 0.5034, 0.5846], ["N", 0.9981, 0.8346, 0.5849], ["N", 0.0025, 0.3365, 0.5849], ["Ga", 0.1668, 0.6649, 0.5431], ["Ga", 0.336, 0.0023, 0.5434], ["Ga", 0.1664, 0.1672, 0.5436], ["Ga", 0.3329, 0.4998, 0.5442], ["Ga", 0.4996, 0.8339, 0.5446], ["Ga", 0.5002, 0.3344, 0.5438], ["Ga", 0.6662, 0.6676, 0.544], ["Ga", 0.8331, 0.9994, 0.5434], ["Ga", 0.6659, 0.1666, 0.5439], ["Ga", 0.8326, 0.5004, 0.5435], ["Ga", 0.9979, 0.8335, 0.5429], ["Ga", 0.0011, 0.3336, 0.5435], ["N", 0.0, 0.5, 0.5298], ["N", 0.1667, 0.8333, 0.5298], ["N", 0.0, 0.0, 0.5298], ["N", 0.1667, 0.3333, 0.5298], ["N", 0.3333, 0.6667, 0.5298], ["N", 0.3333, 0.1667, 0.5298], ["N", 0.5, 0.5, 0.5298], ["N", 0.6667, 0.8333, 0.5298], ["N", 0.5, 0.0, 0.5298], ["N", 0.6667, 0.3333, 0.5298], ["N", 0.8333, 0.6667, 0.5298], ["N", 0.8333, 0.1667, 0.5298], ["Ga", 0.0, 0.5, 0.4881], ["Ga", 0.1667, 0.8333, 0.4881], ["Ga", 0.0, 0.0, 0.4881], ["Ga", 0.1667, 0.3333, 0.4881], ["Ga", 0.3333, 0.6667, 0.4881], ["Ga", 0.3333, 0.1667, 0.4881], ["Ga", 0.5, 0.5, 0.4881], ["Ga", 0.6667, 0.8333, 0.4881], ["Ga", 0.5, 0.0, 0.4881], ["Ga", 0.6667, 0.3333, 0.4881], ["Ga", 0.8333, 0.6667, 0.4881], ["Ga", 0.8333, 0.1667, 0.4881], ["N", 0.1667, 0.6667, 0.4744], ["N", 0.3333, 1.0, 0.4744], ["N", 0.1667, 0.1667, 0.4744], ["N", 0.3333, 0.5, 0.4744], ["N", 0.5, 0.8333, 0.4744], ["N", 0.5, 0.3333, 0.4744], ["N", 0.6667, 0.6667, 0.4744], ["N", 0.8333, 1.0, 0.4744], ["N", 0.6667, 0.1667, 0.4744], ["N", 0.8333, 0.5, 0.4744], ["N", 0.0, 0.8333, 0.4744], ["N", 1.0, 0.3333, 0.4744], ["Ga", 0.1667, 0.6667, 0.4326], ["Ga", 0.3333, 1.0, 0.4326], ["Ga", 0.1667, 0.1667, 0.4326], ["Ga", 0.3333, 0.5, 0.4326], ["Ga", 0.5, 0.8333, 0.4326], ["Ga", 0.5, 0.3333, 0.4326], ["Ga", 0.6667, 0.6667, 0.4326], ["Ga", 0.8333, 1.0, 0.4326], ["Ga", 0.6667, 0.1667, 0.4326], ["Ga", 0.8333, 0.5, 0.4326], ["Ga", 0.0, 0.8333, 0.4326], ["Ga", 1.0, 0.3333, 0.4326], ["N", 0.0, 0.5, 0.419], ["N", 0.1667, 0.8333, 0.419], ["N", 0.0, 0.0, 0.419], ["N", 0.1667, 0.3333, 0.419], ["N", 0.3333, 0.6667, 0.419], ["N", 0.3333, 0.1667, 0.419], ["N", 0.5, 0.5, 0.419], ["N", 0.6667, 0.8333, 0.419], ["N", 0.5, 0.0, 0.419], ["N", 0.6667, 0.3333, 0.419], ["N", 0.8333, 0.6667, 0.419], ["N", 0.8333, 0.1667, 0.419], ["Ga", 0.0, 0.5, 0.3772], ["Ga", 0.1667, 0.8333, 0.3772], ["Ga", 0.0, 0.0, 0.3772], ["Ga", 0.1667, 0.3333, 0.3772], ["Ga", 0.3333, 0.6667, 0.3772], ["Ga", 0.3333, 0.1667, 0.3772], ["Ga", 0.5, 0.5, 0.3772], ["Ga", 0.6667, 0.8333, 0.3772], ["Ga", 0.5, 0.0, 0.3772], ["Ga", 0.6667, 0.3333, 0.3772], ["Ga", 0.8333, 0.6667, 0.3772], ["Ga", 0.8333, 0.1667, 0.3772], ["N", 0.1667, 0.6667, 0.3635], ["N", 0.3333, 1.0, 0.3635], ["N", 0.1667, 0.1667, 0.3635], ["N", 0.3333, 0.5, 0.3635], ["N", 0.5, 0.8333, 0.3635], ["N", 0.5, 0.3333, 0.3635], ["N", 0.6667, 0.6667, 0.3635], ["N", 0.8333, 1.0, 0.3635], ["N", 0.6667, 0.1667, 0.3635], ["N", 0.8333, 0.5, 0.3635], ["N", 0.0, 0.8333, 0.3635], ["N", 1.0, 0.3333, 0.3635], ["H", 0.3333, 1.0, 0.3417], ["H", 0.1667, 0.1667, 0.3417], ["H", 0.3333, 0.5, 0.3417], ["H", 0.5, 0.8333, 0.3417], ["H", 0.6667, 0.6667, 0.3417], ["H", 0.6667, 0.1667, 0.3417], ["H", 0.8333, 0.5, 0.3417], ["H", 0.0, 0.8333, 0.3417], ["H", 1.0, 0.3333, 0.3417], ["Ga", 0.0015, 0.4974, 0.0015], ["Ga", 0.1672, 0.8299, 0.9992], ["Ga", 0.0049, 0.9979, 0.9993], ["Ga", 0.1669, 0.3293, 0.0022], ["Ga", 0.3347, 0.664, 0.0002], ["Ga", 0.3346, 0.1681, 0.0009], ["Ga", 0.5068, 0.5008, 0.0002], ["Ga", 0.6682, 0.8294, 0.9989], ["Ga", 0.5002, 0.997, 0.9994], ["Ga", 0.6653, 0.3293, 0.0002], ["Ga", 0.8362, 0.6675, 0.9983], ["Ga", 0.8292, 0.1623, 0.0018], ["N", 0.1689, 0.6648, 0.0141], ["N", 0.3339, 0.9984, 0.0125], ["N", 0.1675, 0.1638, 0.015], ["N", 0.3367, 0.4982, 0.0131], ["N", 0.5022, 0.8316, 0.0132], ["N", 0.5023, 0.3331, 0.0144], ["N", 0.6711, 0.6676, 0.0139], ["N", 0.8351, 0.9966, 0.0125], ["N", 0.6635, 0.163, 0.0144], ["N", 0.8332, 0.4983, 0.0125], ["N", 0.0025, 0.8308, 0.0135], ["N", 0.9983, 0.3293, 0.0147], ["Ga", 0.1672, 0.667, 0.0555], ["Ga", 0.3333, 0.9996, 0.0548], ["Ga", 0.1665, 0.1658, 0.0559], ["Ga", 0.3343, 0.5001, 0.0552], ["Ga", 0.5008, 0.8334, 0.055], ["Ga", 0.5003, 0.3335, 0.0556], ["Ga", 0.6677, 0.6672, 0.0552], ["Ga", 0.8337, 0.9989, 0.0548], ["Ga", 0.6657, 0.1662, 0.0557], ["Ga", 0.8329, 0.5003, 0.0548], ["Ga", 0.0002, 0.8328, 0.0549], ["Ga", 0.9997, 0.3329, 0.0559], ["N", 0.0, 0.5, 0.0691], ["N", 0.1667, 0.8333, 0.0691], ["N", 0.0, 0.0, 0.0691], ["N", 0.1667, 0.3333, 0.0691], ["N", 0.3333, 0.6667, 0.0691], ["N", 0.3333, 0.1667, 0.0691], ["N", 0.5, 0.5, 0.0691], ["N", 0.6667, 0.8333, 0.0691], ["N", 0.5, 0.0, 0.0691], ["N", 0.6667, 0.3333, 0.0691], ["N", 0.8333, 0.6667, 0.0691], ["N", 0.8333, 0.1667, 0.0691], ["Ga", 0.0, 0.5, 0.1109], ["Ga", 0.1667, 0.8333, 0.1109], ["Ga", 0.0, 0.0, 0.1109], ["Ga", 0.1667, 0.3333, 0.1109], ["Ga", 0.3333, 0.6667, 0.1109], ["Ga", 0.3333, 0.1667, 0.1109], ["Ga", 0.5, 0.5, 0.1109], ["Ga", 0.6667, 0.8333, 0.1109], ["Ga", 0.5, 0.0, 0.1109], ["Ga", 0.6667, 0.3333, 0.1109], ["Ga", 0.8333, 0.6667, 0.1109], ["Ga", 0.8333, 0.1667, 0.1109], ["N", 0.1667, 0.6667, 0.1245], ["N", 0.3333, 1.0, 0.1245], ["N", 0.1667, 0.1667, 0.1245], ["N", 0.3333, 0.5, 0.1245], ["N", 0.5, 0.8333, 0.1245], ["N", 0.5, 0.3333, 0.1245], ["N", 0.6667, 0.6667, 0.1245], ["N", 0.8333, 1.0, 0.1245], ["N", 0.6667, 0.1667, 0.1245], ["N", 0.8333, 0.5, 0.1245], ["N", 0.0, 0.8333, 0.1245], ["N", 1.0, 0.3333, 0.1245], ["Ga", 0.1667, 0.6667, 0.1663], ["Ga", 0.3333, 1.0, 0.1663], ["Ga", 0.1667, 0.1667, 0.1663], ["Ga", 0.3333, 0.5, 0.1663], ["Ga", 0.5, 0.8333, 0.1663], ["Ga", 0.5, 0.3333, 0.1663], ["Ga", 0.6667, 0.6667, 0.1663], ["Ga", 0.8333, 1.0, 0.1663], ["Ga", 0.6667, 0.1667, 0.1663], ["Ga", 0.8333, 0.5, 0.1663], ["Ga", 0.0, 0.8333, 0.1663], ["Ga", 1.0, 0.3333, 0.1663], ["N", 0.0, 0.5, 0.18], ["N", 0.1667, 0.8333, 0.18], ["N", 0.0, 0.0, 0.18], ["N", 0.1667, 0.3333, 0.18], ["N", 0.3333, 0.6667, 0.18], ["N", 0.3333, 0.1667, 0.18], ["N", 0.5, 0.5, 0.18], ["N", 0.6667, 0.8333, 0.18], ["N", 0.5, 0.0, 0.18], ["N", 0.6667, 0.3333, 0.18], ["N", 0.8333, 0.6667, 0.18], ["N", 0.8333, 0.1667, 0.18], ["Ga", 0.0, 0.5, 0.2218], ["Ga", 0.1667, 0.8333, 0.2218], ["Ga", 0.0, 0.0, 0.2218], ["Ga", 0.1667, 0.3333, 0.2218], ["Ga", 0.3333, 0.6667, 0.2218], ["Ga", 0.3333, 0.1667, 0.2218], ["Ga", 0.5, 0.5, 0.2218], ["Ga", 0.6667, 0.8333, 0.2218], ["Ga", 0.5, 0.0, 0.2218], ["Ga", 0.6667, 0.3333, 0.2218], ["Ga", 0.8333, 0.6667, 0.2218], ["Ga", 0.8333, 0.1667, 0.2218], ["N", 0.1667, 0.6667, 0.2354], ["N", 0.3333, 1.0, 0.2354], ["N", 0.1667, 0.1667, 0.2354], ["N", 0.3333, 0.5, 0.2354], ["N", 0.5, 0.8333, 0.2354], ["N", 0.5, 0.3333, 0.2354], ["N", 0.6667, 0.6667, 0.2354], ["N", 0.8333, 1.0, 0.2354], ["N", 0.6667, 0.1667, 0.2354], ["N", 0.8333, 0.5, 0.2354], ["N", 0.0, 0.8333, 0.2354], ["N", 1.0, 0.3333, 0.2354], ["H", 0.3333, 1.0, 0.2572], ["H", 0.1667, 0.1667, 0.2572], ["H", 0.3333, 0.5, 0.2572], ["H", 0.5, 0.8333, 0.2572], ["H", 0.6667, 0.6667, 0.2572], ["H", 0.6667, 0.1667, 0.2572], ["H", 0.8333, 0.5, 0.2572], ["H", 0.0, 0.8333, 0.2572], ["H", 1.0, 0.3333, 0.2572], ["Hf", 0.5049, 0.3409, 0.9368], ["Hf", 0.115, 0.7841, 0.7846], ["O", 0.8108, 0.1714, 0.9624], ["Hf", 0.1487, 0.1458, 0.6628], ["O", 0.5012, 0.0313, 0.8587], ["O", 0.8354, 0.3066, 0.9137], ["O", 0.5235, 0.2178, 0.6905], ["O", 0.1253, 0.4626, 0.9136], ["Hf", 0.8308, 0.5211, 0.6586], ["Hf", 0.2954, 0.4984, 0.8277], ["O", 0.1607, 0.5016, 0.7022], ["O", 0.0161, 0.0034, 0.6372], ["O", 0.3623, 0.4803, 0.8664], ["O", 0.5101, 0.5134, 0.6385], ["O", 0.2074, 0.2613, 0.7579], ["O", 0.6639, 0.8644, 0.6386], ["Ca", 0.8286, 0.9979, 0.8912], ["O", 0.8369, 0.1622, 0.6353], ["O", 0.7151, 0.9388, 0.6962], ["O", 0.6864, 0.6585, 0.8433], ["Ca", 0.2911, 0.182, 0.8063], ["O", 0.3434, 0.034, 0.7311], ["O", 0.5089, 0.1856, 0.9107], ["Hf", 0.9847, 0.3025, 0.941], ["Hf", 0.6516, 0.1572, 0.933], ["O", 0.024, 0.8694, 0.7566], ["O", 0.3897, 0.8526, 0.6942], ["O", 0.5252, 0.672, 0.9129], ["O", 0.595, 0.1113, 0.7994], ["O", 0.0086, 0.1692, 0.9152], ["Hf", 0.9158, 0.9083, 0.7838], ["O", 0.0262, 0.1549, 0.6953], ["Hf", 0.6004, 0.3653, 0.7232], ["O", 0.3362, 0.1811, 0.638], ["Hf", 0.3672, 0.0209, 0.6904], ["Ca", 0.6616, 0.7048, 0.6684], ["O", 0.642, 0.9914, 0.9118], ["O", 0.1233, 0.4944, 0.856], ["O", 0.9141, 0.0471, 0.7531], ["O", 0.9459, 0.3067, 0.7455], ["O", 0.1858, 0.0029, 0.6843], ["Ca", 0.0042, 0.3393, 0.6633], ["O", 0.1293, 0.4131, 0.8016], ["O", 0.9665, 0.7952, 0.8093], ["O", 0.0226, 0.4879, 0.9624], ["O", 0.1161, 0.6541, 0.8138], ["Hf", 0.5049, 0.8242, 0.9352], ["O", 0.6377, 0.2993, 0.9609], ["Ca", 0.631, 0.5076, 0.7859], ["O", 0.6659, 0.0825, 0.7438], ["Hf", 0.9629, 0.449, 0.8206], ["O", 0.1642, 0.8016, 0.9601], ["O", 0.1594, 0.3083, 0.6389], ["O", 0.8432, 0.6874, 0.9594], ["O", 0.3393, 0.2003, 0.9622], ["Hf", 0.4481, 0.0188, 0.766], ["O", 0.8331, 0.676, 0.6386], ["O", 0.6348, 0.4921, 0.9091], ["Hf", 0.3303, 0.5213, 0.9042], ["Hf", 0.3499, 0.0704, 0.8771], ["Hf", 0.0378, 0.2351, 0.7776], ["O", 0.4103, 0.8324, 0.763], ["O", 0.7016, 0.7776, 0.7867], ["Hf", 0.6782, 0.113, 0.837], ["O", 0.337, 0.6711, 0.9604], ["O", 0.7897, 0.4159, 0.7362], ["O", 0.308, 0.6572, 0.639], ["O", 0.5439, 0.4861, 0.7417], ["O", 0.837, 0.2832, 0.8545], ["O", 0.5552, 0.256, 0.7617], ["O", 0.4637, 0.6442, 0.6973], ["O", 0.3276, 0.7279, 0.9073], ["O", 0.2077, 0.0497, 0.909], ["Hf", 0.4882, 0.3479, 0.66], ["O", 0.7997, 0.2123, 0.6877], ["Ca", 0.1393, 0.0616, 0.7294], ["O", 0.1907, 0.8979, 0.8619], ["O", 0.6629, 0.4935, 0.6855], ["Ca", 0.9402, 0.7503, 0.8575], ["Ca", 0.5503, 0.8267, 0.7318], ["O", 0.8988, 0.5353, 0.8535], ["Hf", 0.6243, 0.7706, 0.8251], ["O", 0.8083, 0.4402, 0.7957], ["Ca", 0.548, 0.443, 0.8628], ["Hf", 0.6848, 0.0349, 0.6597], ["Hf", 0.9998, 0.505, 0.7258], ["Ca", 0.2715, 0.7597, 0.8538], ["O", 0.9586, 0.5759, 0.6913], ["O", 0.8383, 0.8067, 0.9036], ["O", 0.3802, 0.2179, 0.8513], ["Hf", 0.6971, 0.6704, 0.932], ["O", 0.8651, 0.2342, 0.8006], ["O", 0.0437, 0.0911, 0.8038], ["O", 0.0275, 0.6406, 0.9063], ["O", 0.4198, 0.7024, 0.8276], ["O", 0.7255, 0.9596, 0.8428], ["Hf", 0.1699, 0.1628, 0.9361], ["Ca", 0.3277, 0.4331, 0.7244], ["Hf", 0.3151, 0.6613, 0.6799], ["O", 0.0388, 0.0045, 0.961], ["O", 0.2814, 0.977, 0.7907], ["Hf", 0.9627, 0.4561, 0.884], ["O", 0.3359, 0.355, 0.9188], ["O", 0.9691, 0.489, 0.6366], ["Hf", 0.8448, 0.116, 0.718], ["O", 0.1415, 0.3054, 0.9634], ["O", 0.5113, 0.0195, 0.6424], ["O", 0.5464, 0.508, 0.9617], ["O", 0.4208, 0.439, 0.8108], ["O", 0.3345, 0.306, 0.6883], ["Ca", 0.028, 0.8397, 0.9293], ["O", 0.5135, 0.988, 0.9596], ["Hf", 0.1609, 0.6504, 0.9373], ["O", 0.6519, 0.8072, 0.959], ["O", 0.6621, 0.3546, 0.6378], ["O", 0.0853, 0.6494, 0.753], ["Hf", 0.7487, 0.2655, 0.77]]}, "definitions": "The barrier for holes is the channel's valence edge less the insulator's, and that for electrons is the insulator's conduction edge less the channel's. By our own rule, the glass's valence edge passes over one filled level for every 20 anions, which in oxides usually puts it 0.2 to 0.7 eV under the highest, and with nitrogen can put it further. Its conduction edge passes over up to as many empty levels that are spread over fewer than ten atoms.", "run_times": ["r²SCAN and HSE06 on the channel's crystal (4 atoms): 11 s on 16 vCPUs (Intel Xeon).", "melt, quench and vibrations of the glass with PET-MAD, 6 runs (100 atoms): 1,491 to 6,026 s each on 4 vCPUs (AMD EPYC).", "r²SCAN relaxation of the glass in the DFT code, 6 runs (100 atoms): 121 to 696 s each on 16 vCPUs (AMD EPYC).", "levels of the glass in the DFT code, once with HSE06 and twice with dielectric-dependent PBE0, 6 runs (100 atoms): 595 to 1,280 s each on 16 vCPUs (AMD EPYC, Intel Xeon).", "melt and quench of the insulator on the channel with PET-MAD, 10 runs (285 atoms): 694 to 2,800 s each on 16 vCPUs (AMD EPYC, Intel Xeon).", "r²SCAN relaxation of the stack in the DFT code, 10 runs (375 atoms): 449 to 1,456 s each on 16 vCPUs (AMD EPYC, Intel Xeon)."]}